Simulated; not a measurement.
{"formula": "BaSi6ON8", "space_group": "Imm2", "property": "point defect", "of": {"defect": "N vacancy", "site": ["N", "4c", 0.2282, 0, 0.4356]}, "method": {"name": "r²SCAN supercell at one k-point, searched from several starting structures in PBEsol, corrected for its size, and set against HSE06's band edges", "program": "VASP 6.6.1, with our DFT code for the band edges and the permittivity, and pydefect 0.10.1 for the correction", "known_error": "Seven anion vacancies' levels were 0.6 eV from measured ones on average; formation energies were 0.5 eV off for Schottky and Frenkel pairs, nearly all in halides, and a like calculation of neutral oxygen vacancies was 0.8 eV off."}, "notes": ["The remaining notes are on the crystal's structure and ground state.", "The gap in r²SCAN is typically 20 to 30% too narrow, by our tests."], "caution": "Some of these results are doubtful; see the notes after them.", "values": {"host_band_gap_eV": 5.62, "stable_charges": [1, 0, -1, -2, -3], "further_charges_may_be_stable": true, "transition_levels": [{"charges": "+1/0", "above_valence_band_eV": 3.71, "below_conduction_band_eV": 1.92}, {"charges": "0/-1", "above_valence_band_eV": 3.9, "below_conduction_band_eV": 1.73}, {"charges": "-1/-2", "above_valence_band_eV": 4.92, "below_conduction_band_eV": 0.7}, {"charges": "-2/-3", "above_valence_band_eV": 5.38, "below_conduction_band_eV": 0.25}], "formation_energy_with_fermi_level_at_valence_band_top_eV": {"+1": -0.89, "0": 2.82, "-1": 6.72, "-2": 11.64, "-3": 17.02}, "formation_energy_with_fermi_level_in_mid_gap_eV": 1.92, "growth_for_these_energies": {"favours_the_defect": "most", "chemical_potentials_from_elements_at_0_K_eV": {"N": -2.27}, "in_equilibrium_with": ["elemental Si", "solid BaSi₂O₂N₂ from the Materials Project", "solid BaSi₆N₈ from the Materials Project"]}, "opposite_growth": {"chemical_potentials_from_elements_at_0_K_eV": {"N": -1.03}, "in_equilibrium_with": ["N₂ gas at 1000 K and 1 bar"], "adds_to_formation_energy_eV": 1.25}, "unpaired_electrons": {"+1": 0, "0": 1, "-1": 0, "-2": 1, "-3": 0}, "capture_of_a_carrier": {"charge_before": 0, "captures": "hole", "zero_phonon_line_eV": 3.71, "relaxation_energy_eV": 1.09, "mean_phonon_energy_meV": 69, "huang_rhys_factor": 15.7, "classical_barrier_to_nonradiative_capture_eV": 1.58, "emission_peak_if_radiative_eV": 2.62, "emission_width_at_300_K_eV": 0.69}}, "structure": {"cell": {"a": 8.12, "b": 9.717, "c": 4.841}, "sites": [["Ba", "2a", 0, 0, 0], ["Si", "4d", 0, 0.339, 0.4615], ["Si", "8e", 0.1959, 0.3406, 0.9653], ["O", "2b", 0, 0.5, 0.379], ["N", "4c", 0.2282, 0, 0.4356], ["N", "4d", 0, 0.3121, 0.8111], ["N", "8e", 0.1747, 0.2776, 0.3037]], "relaxed_in": "r²SCAN", "starting_structure": "a calculated one from the Materials Project"}, "ground_state": {"method": "r²SCAN", "program": "our DFT code", "energy_above_hull_meV_per_atom": 0, "magnetic_order": "none"}, "notes_on_the_results": {"notes": ["Charges from +3 to −3 were calculated, in a supercell of 64 atoms whose images lie 9.5 Å apart. There, at one mean-value k-point, away from Γ, VASP relaxed 21 defect structures with PBEsol, and then, with r²SCAN, the best at each charge that the defect held. A relaxation stops, often at its first step in the second functional, once it is predicted to gain under 4 meV more in the first or 8 meV in the second, and that gain is counted. One that runs out of steps may have up to 50 meV left. The size correction (after Kumagai and Oba) uses a static permittivity of 11.3 to 11.9 by axis. Of three sites it is on the one that is lowest at a charge of +3, by 1.88 and 1.99 eV in PBEsol. Its other charges were started only there, and on another site its levels may differ.", "Aligned by the mean electrostatic potential, HSE06's valence-band top lies 0.66 eV below r²SCAN's, and its conduction-band bottom 0.19 eV above r²SCAN's, whose gap is 4.77 eV with the supercell's settings. Unless it is said below, a deep level stays put while those edges move, so its depth changes by that edge's shift.", "At a charge of +3, its 2 nearest Si (at first 1.67 Å away) move about 0.55 Å outwards. At a charge of +1, its 2 nearest Si (at first 1.67 Å away) move about 0.05 Å inwards. At a charge of 0, with one unpaired electron and 56% of the atoms' spin on two Si, its 2 nearest Si (at first 1.67 Å away) move about 0.05 Å inwards. At a charge of −1, its 2 nearest Si (at first 1.67 Å away) move about 0.1 Å outwards. At a charge of −2, with one unpaired electron and 48% of the atoms' spin on two Ba, its 2 nearest Si (at first 1.67 Å away) move by under 0.05 Å on average.", "At a charge of 0 the defect can capture a hole from the valence-band top, which frees 3.71 eV. The atoms then move, by 3.5 amu^½ Å in mass-weighted distance, and give 1.09 eV to phonons, so the emission peaks at 2.62 eV. Of that relaxation, 0.31 eV is the correction for the cell's size, mostly for the ions' polarisation beyond it. The motion and its forces are only those within the cell. By the forces that set off that motion, the phonons' mean energy is 69 meV, and so the Huang–Rhys factor is 16. That makes the band 0.65 eV wide at half its height in the cold, and 0.69 eV at 300 K. The two states' parabolas cross 1.6 eV up, which is the classical barrier to capture without light. Any error in HSE06's gap passes into these energies. Stiff modes rule the phonons' mean energy, so the Huang–Rhys factor is a lower bound. The hole is taken from its band's edge, though by this method it first traps itself in this crystal, by 0.46 eV, which would lower the zero-phonon line by as much. In our tests in GaN, this method's emission peaks were 0.15 to 0.9 eV too low.", "That near the conduction-band bottom, and at so high a charge, (−2/−3) may not lie in the gap at all, given the error of the correction for the cell's size.", "At a charge of +3, but for the move of the valence-band top to HSE06's, holes are bound hardly more deeply than in the perfect crystal, if at all, and may lie on the host. So that charge isn't counted. With the Fermi level at the valence-band top, O on N's site and a distant vacancy of O together cost 1.7 eV less, so there this vacancy may turn into such a pair. A separate search, for the crystal's doping limits, found this defect lower, with a formation energy at the valence-band top of 11.01 eV at a charge of −2, 16.13 eV at −3 and 22.47 eV at −4, though perhaps on another site. So a stable charge or a level may be missing or wrong here. Whether a charge more positive than +1 is stable isn't known, since that turns on an energy that this method can't give.", "These numbers aren't settled, and are only for information. With the Fermi level at the valence-band top, the formation energy came out at −2.11 eV at a charge of +3 and −1.42 eV at +2. Counted from the valence-band top, the runs put the level (+3/+1) at 0.61 eV.", "N₂ and O₂ are taken as no richer than at 1000 K and 1 bar, and all else is at 0 K. With the Fermi level less than 0.89 eV above the valence-band top its energy is below zero, so it would form until it had pushed the Fermi level back.", "The size correction reaches 1.8 eV, so the energy at a charge of −3 is less sure. By this method, the last electron at a charge of −3 is bound hardly more deeply, if at all, than one that traps itself in the perfect crystal, which gains perhaps 0.47 eV with its self-interaction avoided. So it may belong or pass to the host, and that charge may not be stable. The charge 0 is stable by only 0.09 eV, which is within this method's error, so it may not be stable at all. Its structure at a charge of −3 isn't described here, and may differ by bonds that are broken or made. HSE06 often makes so wide a gap too narrow, by a few tenths of an eV or, in the widest, by over 2 eV, so levels may lie further from one edge or both than is given, and one just inside the true gap may be missed. The edges' error also passes into the formation energies of charged states, and of those with a shallow or localised carrier."]}, "run_times": {"this_property": ["Our DFT code, r²SCAN single point (16 atoms, 45 k-points): 7 s on 4 vCPUs (AMD EPYC).", "Our DFT code, HSE06 single point with band energies (16 atoms, 32 k-points, bands at 3 k-points): 35 s on 16 vCPUs (AMD EPYC).", "Our DFT code, r²SCAN single point with band energies (16 atoms, 108 k-points, bands at 4 k-points): 18 s on 4 vCPUs (AMD EPYC).", "Our DFT code, r²SCAN DFPT Γ-point phonons, permittivity and Born charges with their ground state (16 atoms, 45 k-points, further k-points of its own for the field's response): 31 s on 16 vCPUs (AMD EPYC).", "pydefect, finite-size charge corrections, 26 runs: 2 to 3 s each on 4 vCPUs, summing to 58 s.", "Its runs, timed or not, include those on the perfect crystal, and any on an element, but not those behind its hull of competing phases."]}}